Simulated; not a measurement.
{"formula": "Y2Hf2N3", "space_group": "C2/m", "property": "barrier to an atom's migration", "of": {"atom": "N", "mechanism": "interstitial", "path": "the easiest that leads in all three directions"}, "method": {"name": "r²SCAN in a supercell, on paths from nudged elastic bands in the learned potential PET-MAD", "program": "The DFT code, with UPET 0.3.1 and ASE 3.30 for the paths", "known_error": ""}, "notes": ["The barrier is the least energy, above the lowest form of one isolated interstitial, at which the hops that were found join into one network in three directions. The energy to make the interstitial, its binding to other defects, and zero-point motion are left out.", "The supercell has 56 atoms and repeats every 8.8 Å, with the crystal's lattice held. The interstitial is neutral, since the crystal is a metal.", "The potential's own figures, the hops' lengths and the size corrections come from structures that the learned potential PET-MAD relaxed and DFT didn't. The potential was trained on r²SCAN.", "Each energy has its own size correction, for the strain between the defect and its periodic copies, which the potential finds in a cell of 280 atoms.", "The limiting hop is that of DFT's path, and needn't be the one that sets the potential's own barrier.", "Within one search, any second potential only recalculates the energies, with no atom moved, and its figures aren't given here.", "The search follows a limited number of forms and hops, and can miss a lower path.", "Fixed settings of the search for hops, unless a run says otherwise: BFGS relaxes the defect's forms to 0.015 eV/Å or for 150 steps, whichever comes first. Each hop is first relaxed halfway along, in up to 5 of the roomiest ways past the atoms in between. Only hops that may bear on a barrier, and a few more, get a band, by one of those ways. Another way gets one only if its middle lies below that band's top, so a lower way can be missed. A band starts with 5 to 9 images between its ends, and has springs of 1 eV/Å² and the improved tangent. FIRE moves it to 0.3 eV/Å or for 25 steps, and then, with its top image climbing and looser limits for the others, to 0.04 eV/Å or for 80 steps. A band that passes a resting place is split there. A top image that hasn't settled is then moved on its own, by BFGS. A hop is given up if its ends relax to other places, if over 0.12 eV/Å is left on its top image, or if an atom jumps over 2.2 Å between images. In a larger cell BFGS relaxes each form and saddle to 0.01 eV/Å or for 110 steps, with a saddle kept from moving along its unstable mode, or along its band if none is found. It counts as lost there if its fastest atom's distance to one of its 4 nearest neighbours changes by over 0.3 Å. Any band still running 120 minutes into the search is stopped, and so is any relaxation at 180 minutes.", "Fixed settings of the denser bands in PET-MAD: up to 12 hops that still have no saddle, and may decide the easiest path or the barrier that was asked for, get such bands from two starts, and keep the lower. Those have 7 to 35 images between their ends, whatever number the run has set, and springs of 5 eV/Å². FIRE moves them whole for up to 250 steps, and only then do their top images climb, by BFGS. They are given up 220 minutes into the search, and in this potential the search's other two limits on time are 180 minutes longer than usual.", "Fixed settings of DFT's correction of a hop: it takes up to 10 quasi-Newton steps, which start from the potential's force constants and move no atom over 0.2 Å. They end once the next is predicted to change the energy by under 0.02 eV, or 0.06 after the last that is allowed, and that change is added. A saddle whose first forces reach 0.15 eV/Å (rms) is also tested by a step off it, if any step is left.", "The values leave out spin–orbit coupling."], "caution": "Some of these results are doubtful; see the notes after them.", "structure": {"cell": {"a": 11.476, "b": 3.37, "c": 5.707, "beta": 106.08}, "sites": [["Y", "4i", 0.3819, 0, 0.1521], ["Hf", "4i", 0.1407, 0, 0.348], ["N", "2a", 0, 0, 0], ["N", "4i", 0.2521, 0, 0.7378]], "relaxed_in": "r²SCAN", "starting_structure": "a calculated one from the Alexandria database"}, "values": {"barrier_in_all_three_directions_eV": 3.59, "hops_calculated_in_DFT": [{"between": "form A and form A", "atoms_move_in_step": false, "atoms_move_by_Å": [4.41, 2.85], "saddle_above_the_lowest_form_eV": 3.57}, {"between": "form A and form A", "atoms_move_in_step": false, "atoms_move_by_Å": [2.86, 2.85], "saddle_above_the_lowest_form_eV": 3.57}, {"between": "form A and form A", "atoms_move_in_step": false, "atoms_move_by_Å": [4.41, 4.41], "saddle_above_the_lowest_form_eV": 3.57}, {"between": "form A and form B", "atoms_move_in_step": false, "atoms_move_by_Å": [3.86, 3.3], "saddle_above_the_lowest_form_eV": 3.59}, {"between": "form A and form B", "atoms_move_in_step": false, "atoms_move_by_Å": [3.86, 3.3], "saddle_above_the_lowest_form_eV": 3.59}, {"between": "form A and form A", "atoms_move_in_step": false, "atoms_move_by_Å": [4.4, 3.86], "saddle_above_the_lowest_form_eV": 3.61}], "neighbours_of_the_atom_that_moves_fastest_at_the_saddle": {"at_the_limiting_saddle": "1 Hf at 1.92 Å and 2 Y at 2.14 Å", "nearest_other_atom_there": "N at 2.89 Å", "nearest_Hf_there_had_they_not_moved": "1.76 Å", "nearest_Hf_when_it_is_on_its_lattice_site": "3 at 2.23 Å"}, "size_correction_in_the_barrier_eV": 0.12, "by_the_learned_potential_alone": {"barrier_in_all_three_directions_eV": 3.32, "energies_along_the_limiting_hop_without_size_correction_eV": [0.0, 0.55, 3.42, 2.16, 0.97, 1.3, 1.9, 2.24, 1.24, 0.38, 0.22]}}, "ground_state": {"method": "r²SCAN", "program": "dft", "energy_above_hull_meV_per_atom": 45, "magnetic_order": "none"}, "notes_on_the_results": {"notes": ["As the potential relaxes it, without DFT, the interstitial can rest in several forms. Form A is at (0.00, 0.00, 0.50), with 2 Hf at 2.07 Å and 4 Y at 2.55 Å. Form B, which is 0.28 eV higher, is at (0.00, 0.50, 0.50), with 2 Y at 2.25 Å and 4 Hf at 2.43 Å.", "In the potential, and before any correction for the cell's size, the limiting hop has a resting place on the way, 2.44 eV below the saddle.", "On the potential's interstitial and saddle, r²SCAN found forces of 0.16 eV/Å (rms). Relaxing them in r²SCAN moved atoms by up to 0.09 Å. That took 1 step for the interstitial and 2 steps for the saddle.", "Of 32 candidate hops, the potential has a finished band for 20. The search dropped 10 of the 32 beforehand, for lying over about 5 eV halfway or for sliding to another resting place. With no correction for the cell's size, it has the limiting hop's top at 3.42 eV. The lowest hops that this calculation left to the potential are one from form A to form B, of 1.68 Å along b, with its top at 0.49 eV; one from form B to form B, in which 2 atoms move, but not in step, by 3.47 and 3.30 Å, at 3.44 eV; one from form A to form B, in which 2 atoms move, but not in step, by 3.47 and 2.83 Å, at 3.44 eV. Those with no finished band include one from form B to form B, in which 2 atoms move, by 4.49 and 3.30 Å, whose roughly relaxed middle lies at 4.46 eV.", "The easiest path, which crosses the crystal along b, takes 0.54 eV without a size correction, by a calculation that rests partly on structures which only the potential PET-OMat relaxed.", "The potential's own barrier is rough, as any over 3 eV is, since a potential learns few cells that are so squeezed."]}, "run_times": {"this_property": ["The learned potential PET-MAD, relaxations and nudged elastic bands for an interstitial's hops, then single points of the smaller cell in PET-OMat (57 atoms, at least 20 paths, minima and saddles relaxed again with 281 atoms): 2.0 h on 16 vCPUs (Intel Xeon).", "The learned potential PET-MAD, finite-difference Hessian to precondition DFT's steps, 7 runs (57 atoms): 37 to 43 s each on 4 vCPUs (AMD EPYC), summing to 4.7 min.", "r²SCAN single point, 21 runs (57 atoms, 63 k-points): 30 s to 4.9 min each on 16 vCPUs, summing to 40 min.", "Together these used 43 vCPU-hours."]}}